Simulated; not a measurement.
{"formula": "AuSb2F12", "space_group": "P-1", "property": "lattice thermal conductivity", "of": {"temperature_K": 600}, "method": {"name": "the phonons' Boltzmann equation with three-phonon, four-phonon and isotope scattering but none by spins, and wave-like tunnelling between branches, on forces from r²SCAN+rVV10", "program": "The DFT code, phono3py 4.13 and FourPhonon 1.3, with our own scripts for the force constants", "known_error": "In our tests near 300 K, some in PBEsol, crystals that were too anharmonic for this method or had imaginary modes came out at 0.3 to 4 times the measured value."}, "notes": ["The crystal is taken as perfectly ordered, and any mixing of its elements on one kind of site, as in a solid solution, would usually lower the conductivity, and greatly if their masses differ widely.", "The forces are those of the antiferromagnetic state that was calculated, at 0 K. Heat that the spins carry is left out, and so is their scattering of phonons. That scattering would lower the lattice's part, above all where the spins are disordered. In our test at 300 K, MnF₂, MnO and MnTe, and NiO and Fe₂O₃ with a U, came out at 0.7 to 1.4 times their measured conductivities, but Cr₂O₃ at 3.4 times.", "An element's sites are numbered in the order in which the structure lists them.", "Wavevectors q are in the reciprocal axes of the conventional cell.", "The values leave out spin–orbit coupling.", "The remaining notes are on the crystal's structure and ground state.", "Without a U, the gap in r²SCAN+rVV10 of a compound with moments on an open d shell can be several times too narrow.", "With spin–orbit coupling a gap in r²SCAN+rVV10 is usually too narrow, so it needn't be nearer the real one than the gap without.", "r²SCAN+rVV10 can choose the wrong magnetic order, or give one to a crystal that really has none."], "caution": "Some of these results are doubtful; see the notes after them.", "values": {"conductivity_W_per_m_K": null}, "structure": {"cell": {"a": 5.035, "b": 5.234, "c": 8.485, "alpha": 78.66, "beta": 90.27, "gamma": 72.53}, "sites": [["Au", "1a", 0, 0, 0], ["Sb", "2i", 0.2452, 0.5387, 0.7251], ["F", "2i", 0.1247, 0.2431, 0.2741], ["F", "2i", 0.1559, 0.2852, 0.6258], ["F", "2i", 0.1864, 0.3148, 0.9331], ["F", "2i", 0.3222, 0.7634, 0.8718], ["F", "2i", 0.3296, 0.7577, 0.5455], ["F", "2i", 0.379, 0.6736, 0.225]], "relaxed_in": "r²SCAN+rVV10", "starting_structure": "a guess, made by putting other elements into another crystal's structure, and relaxing or resizing it with learned potentials"}, "ground_state": {"method": "r²SCAN+rVV10", "program": "dft", "energy_above_hull_meV_per_atom": 0, "magnetic_order": "antiferromagnetic"}, "notes_on_the_results": {"notes": ["The conductivity isn't settled, since at 600 K the calculated widths of its phonons are on average 14.7% of their frequencies, and we trust this perturbation theory only up to 8%. Without four-phonon scattering, whose calculated rates are unsure once they are so high, the mean width would be 6.8%. The fitted force constants give no imaginary phonon.", "Much of the heat would pass by tunnelling between modes, which this method overestimates in a crystal of weakly bound layers, chains or molecules. The solution itself came to 0.63 W/(m K), as a mean over directions. That and the figures below may be far off, and count as no values. In our tests, crystals that were too anharmonic mostly came out at 0.4 to 0.9 times their measured conductivities, but CuI at 4 times. The force constants were fitted to the forces in 70 randomly displaced supercells, with Born charges found by perturbation theory with PBEsol+U, on the crystal as relaxed in that, with a U of 2.5 eV on Au.", "By direction, the solution came to 0.62 W/(m K) along a, 0.72 along b and 0.59 along c, and its principal values are 0.48, 0.70 and 0.72. The lowest lies 41° from the normal to a and b. The lowest isn't settled, since much of it is tunnelling between modes, which this method overestimates across weakly bound layers or chains. The middle principal value, 0.70, may be too high, since 66% of it is tunnelling between modes, which this method overestimates across weakly bound chains or molecules.", "The heat capacity is 2.81 MJ/(m³ K). In displacements as large as classical thermal motion's, the cubic forces are 24% of the harmonic ones. The strongest bonds set that figure, which says little of a loosely held atom. Over all the modes, most of which carry little heat, the phonons' widths are on average 14.7% of their frequencies, and would be 6.8% without four-phonon scattering. Four-phonon collisions make 36% of the scattering of those that carry the heat.", "Half of the heat is carried by phonons below 32 cm⁻¹, and nine tenths below 264, in a spectrum that reaches 712 and whose widest gap runs from 543 to 610. Half is carried by free paths of over 1.8 nm, in modes that hold 1.4% of the heat capacity. Half is carried by phonons that are faster than 1.4 km/s, and half by those that live longer than 1.3 ps. These medians follow whichever modes still carry the heat, so more scattering can raise them.", "By frequency, in steps of 50 cm⁻¹ from zero, the shares of the heat are 68, 12, 4, 3, 2, 3, 1, 0, 1 and 3%, with 4% above 500. By branch, counted from the lowest at each wavevector, the first 6 carry 26, 23, 21, 4, 2 and 1%, and the other 39 together 23%.", "These are the 8 modes with the largest shares of the heat on this mesh of 405 wavevectors, each with its number of equivalent wavevectors, its frequency, speed and lifetime, and their joint share: branch 3 at q = (0, 0, 1/5), ×2, 21 cm⁻¹, 2.5 km/s, 4.0 ps, 2.1%; branch 3 at q = (0, 1/9, 0), ×2, 21 cm⁻¹, 2.7 km/s, 3.8 ps, 2.1%; branch 1 at q = (1/9, 0, 0), ×2, 10 cm⁻¹, 1.7 km/s, 9.2 ps, 2.1%; branch 1 at q = (0, 1/9, 0), ×2, 7 cm⁻¹, 1.8 km/s, 7.3 ps, 1.7%; branch 1 at q = (0, 0, 1/5), ×2, 12 cm⁻¹, 1.6 km/s, 7.3 ps, 1.6%; branch 3 at q = (1/9, 0, 0), ×2, 18 cm⁻¹, 2.2 km/s, 4.1 ps, 1.6%; branch 3 at q = (1/9, 1/9, 0), ×2, 21 cm⁻¹, 2.4 km/s, 3.1 ps, 1.4%; branch 2 at q = (0, 1/9, 0), ×2, 11 cm⁻¹, 1.6 km/s, 7.8 ps, 1.4%. The modes nearest Γ also stand for the longer waves that the mesh misses, so their shares, and those of the lowest frequencies, depend on the mesh. The four-phonon rates are sampled at random, so the lifetime and share of a mode that is scattered mostly that way can be far off.", "It would be 31% higher without four-phonon scattering, the same with one isotope of each element, and the same by relaxation times. Tunnelling between modes gives 65% of it, or 0.41 W/(m K), which is left out of the shares of the heat above. Our own correction for the longest sound waves, which phono3py's mesh samples poorly, gives 4% of the conductivity. In grains of 100 nm, whose walls scatter every phonon, it is 0.63 W/(m K), or 100% as much. That includes 0.41 W/(m K) of tunnelling, which was calculated again with the walls' scattering added to the modes' widths. Of the heat in those grains, tunnelling aside, half is carried below 34 cm⁻¹ and nine tenths below 270, and the lowest three branches carry 69%. Tunnelling isn't calculated again for the mean values without four-phonon scattering and with one isotope of each element, but is held at 0.41 W/(m K).", "By the fitted force constants, the lowest optical mode at Γ is 64 cm⁻¹, with 63% of its kinetic energy on F (21% on F2 and 18% on F5) and 30% on Au; and the lowest mode of the waves that double the cell, at q = (0, 0, 1/2), is 24 cm⁻¹, moving the atoms mostly along b, with 37% of its kinetic energy on Au, 32% on Sb and 31% on F. Under 40 cm⁻¹ the fit can be off by tens of cm⁻¹, and can hide a weak instability. A mode can be low because its atoms are heavy, so these shares needn't show which atom is held most loosely.", "At 600 K its phonons are strongly damped. Heat then also shifts their frequencies, which is left out, and can change the value by a third or more.", "A separate calculation of its harmonic spectrum, by frozen waves, found no imaginary mode at its own wavevectors.", "The remaining notes are on the crystal's structure and ground state.", "The ground state's band edges weren't searched for again with spin–orbit coupling, so its gap with that may be too wide."]}, "run_times": {"this_property": ["Drawing of randomly displaced supercells: 3 s on 4 vCPUs (AMD EPYC).", "r²SCAN+rVV10 single point, 74 runs (spin-polarised): from 25 s (90 atoms, 2×2×2 k-mesh) to 2.5 min (150 atoms, 2×2×2 k-mesh) on 16 vCPUs (AMD EPYC), summing to 72 min.", "PBEsol+U single point, 2 runs (30 atoms, 36 k-points, spin-polarised): 12 to 16 s each on 16 vCPUs (AMD EPYC).", "PBEsol+U search for the lowest filling of the orbitals (30 atoms, 8 k-points, spin-polarised, light settings): 23 s on 4 vCPUs (AMD EPYC).", "PBEsol+U relaxation, 3 runs (30 atoms, spin-polarised): from 14 s (24 k-points, 2 steps) to 46 s (36 k-points, 12 steps) on 16 vCPUs (AMD EPYC), summing to 94 s.", "PBEsol+U single point with band energies, 2 runs (30 atoms, 96 k-points, spin-polarised): 44 s (bands at 65 k-points) and 58 s (bands at 93 k-points) on 16 vCPUs (AMD EPYC).", "PBEsol+U DFPT permittivity and Born charges with their ground state (30 atoms, 36 k-points, further k-points of its own for the field's response, spin-polarised): 2.7 min on 16 vCPUs (AMD EPYC).", "phono3py and FourPhonon, phonon Boltzmann transport with three-phonon scattering and randomly sampled four-phonon processes, after a fit of force constants to given forces (15 atoms, 405 three-phonon q-points): 6.7 min on 16 vCPUs (Intel Xeon).", "Together these used 23 vCPU-hours."]}}